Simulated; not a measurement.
{"formula": "Sr2ZrVO6", "space_group": "Pnma", "property": "relaxed structure and formation energy", "method": {"name": "r²SCAN+U (U = 1 eV on V)", "program": "dft", "known_error": "On oxides and halides with a U in our tests, it missed measured formation enthalpies by 0.03 eV per atom and volumes by 1% on average. Its competing phases and elements may have used any of our builds. Put on one zero, their energies agreed within 0.13 meV per atom in nine of ten, but about one magnetic run in fifty ended in another state."}, "notes": ["A learned potential took the relaxation's first steps, and DFT finished it. No distortion of lower symmetry was looked for, except any that an order of spins or orbitals brings, so the crystal may be unstable against one.", "The hull is built from a list of measured and predicted phases of these elements, in the same method. Most of those were relaxed by a learned potential and then loosely by DFT, which in a few left the potential's cell as it was.", "The energies of the metals with a U, and of O₂, F₂ and Cl₂, each have a shift that is fitted to measured formation enthalpies.", "A label such as O1 counts that element's sites, in the structure's order.", "In our tests on six oxides and oxyhalides of Ti or V with one d electron, the gap in r²SCAN with a U was 0.1 to 0.7 eV too narrow in three, but about 0.8 too wide in the three whose measured gaps are only 0.1 to 0.2 eV.", "r²SCAN+U can choose the wrong magnetic order, or give one to a crystal that really has none.", "A U can give moments to a compound with one d electron that really has none, as it does the metal SrVO₃, and VO₂, whose ions really pair."], "caution": "Some of these results are doubtful; see the notes after them.", "structure": {"cell": {"a": 11.258, "b": 8.061, "c": 5.638}, "sites": [["Sr", "8d", 0.1243, 0.0003, 0.2464], ["Zr", "4c", 0.3753, 0.25, 0.2473], ["V", "4c", 0.1259, 0.25, 0.7459], ["O", "4c", 0.0004, 0.25, 0.5296], ["O", "4c", 0.0074, 0.25, 0.0073], ["O", "4c", 0.2406, 0.25, 0.4871], ["O", "4c", 0.2462, 0.25, 0.9684], ["O", "8d", 0.1252, 0.006, 0.7393]], "relaxed_in": "r²SCAN+U (U = 1 eV on V)", "before_relaxation": {"source": "a calculated one from the Materials Project", "space_group": "Pnma", "cell": {"a": 11.407, "b": 8.165, "c": 5.713}, "sites": [["Sr", "8d", 0.1245, 0.0006, 0.2492], ["Zr", "4c", 0.3754, 0.25, 0.2483], ["V", "4c", 0.1256, 0.25, 0.7472], ["O", "4c", 0.0005, 0.25, 0.5284], ["O", "4c", 0.0081, 0.25, 0.0077], ["O", "4c", 0.2407, 0.25, 0.4869], ["O", "4c", 0.2475, 0.25, 0.9688], ["O", "8d", 0.125, 0.0059, 0.7399]]}}, "values": {"formation_energy_eV_per_atom": -3.29, "energy_above_hull_meV_per_atom": 26, "band_gap_eV": 1.03, "gap_is_direct": false, "least_direct_gap_eV": 1.05, "density_g_per_cm3": 5.37, "volume_Å3_per_atom": 12.79, "magnetic_order": "antiferromagnetic", "kind_of_order_is_decided_in_this_method": true, "net_moment_μB_per_formula_unit": 0.0, "dimensions_of_bonding": 3, "is_polar": false, "nearest_neighbours_Å": {"V–O": 1.85, "Zr–O": 2.03, "Sr–O": 2.76}, "neighbours": {"Sr": "12 O at 2.76 to 2.92 Å [SrO₁₂ cuboctahedron]", "Zr": "6 O at 2.03 to 2.14 Å [ZrO₆ octahedron, angles 85 to 95°]", "V": "6 O at 1.85 to 1.99 Å [VO₆ octahedron]", "O1, O2, O3, O4 and O5": "1 V at 1.85 to 1.99 Å, 1 Zr at 2.03 to 2.14 Å (V–O–Zr 173 to 178°) and 4 Sr at 2.76 to 2.92 Å"}, "shortest_distances_of_other_pairs_Å": {"Sr–Zr": 3.45, "Sr–V": 3.46, "Sr–Sr": 3.94, "Zr–V": 3.96}, "lowest_mixture_of_other_formulas": [{"formula": "SrZrO3", "space_group": "Pnma", "share_of_atoms": 0.5, "formation_energy_eV_per_atom": -3.681, "structure_is_from": "the Materials Project"}, {"formula": "SrVO3", "space_group": "Cmmm", "share_of_atoms": 0.5, "formation_energy_eV_per_atom": -2.951, "structure_is_by_analogy": true}], "energy_above_that_mixture_meV_per_atom": 26}, "notes_on_the_results": {"notes": ["Through its 12 O, Sr shares faces with 6 Sr, 4 Zr and 4 V, and corners with 12 Sr. Through its 6 O, Zr shares faces with 8 Sr, and corners with 6 V. Through its 6 O, V shares faces with 8 Sr, and corners with 6 Zr.", "The formation energy is relative to fcc Sr (ferromagnetic in r²SCAN, unlike the real metal; the moments lower that metal by about 8 meV per Sr atom), ω-Zr (not its usual form), V's fitted energy and O₂'s fitted energy.", "Another structure of this formula, one from the Materials Project in space group P2_1/m, lies 8 meV per atom below the crystal. That structure has a formation energy of −3.297 eV per atom and 12.7 Å³ per atom, and is listed with 40 atoms in its primitive cell. On its own mesh of k-points, that structure's gap is 1.1 eV in r²SCAN+U (a full calculation may find another magnetic order, and a gap that differs by about 1 eV).", "Occupations of the d shells' natural orbitals, out of 1 for each spin, with U = 1 eV on V: V, majority 0.97, 0.36, 0.29, 0.23, 0.22 and minority 0.32, 0.29, 0.18 × 2, 0.13.", "The electrons with a U may settle in several states, and this is the lowest that a search found in this cell.", "The band gap is indirect, from the zone-boundary point k = (0, 0.5, 0) to Γ. The least direct gap lies at the zone-boundary point k = (0, 0.5, 0). Here k is in the reciprocal axes of the conventional cell."]}, "run_times": {"relaxation_and_ground_state": ["The learned potential PET-OMat, first guess at the structure, which DFT may not use (40 atoms): 7 s on 4 vCPUs (AMD EPYC).", "r²SCAN+U single point, 5 runs (40 atoms): from 17 s (36 k-points, light settings) to 70 s (16 k-points, spin-polarised) on 4 vCPUs (Intel Xeon), summing to 3.4 min.", "r²SCAN+U single point, 18 runs (spin-polarised): from 16 s (40 atoms, 36 k-points, light settings) to 1.9 min (80 atoms, 24 k-points, light settings) on 16 vCPUs, summing to 15 min.", "r²SCAN+U search for the lowest filling of the orbitals, 2 runs (40 atoms, 8 k-points, spin-polarised, light settings): 54 s to 17 min each on 4 vCPUs (Intel Xeon).", "r²SCAN+U relaxation, 3 runs (40 atoms, spin-polarised): from 43 s (80 k-points, 2 steps) to 1.9 min (80 k-points, 5 steps) on 16 vCPUs, summing to 3.5 min.", "r²SCAN+U single point with band energies, 2 runs (40 atoms, 80 k-points, spin-polarised): 65 s (bands at 25 k-points) and 1.8 min (bands at 58 k-points) on 16 vCPUs.", "Together these used 7.1 vCPU-hours."]}}